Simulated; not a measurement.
{"formula": "LiNd2HO3", "space_group": "Immm", "property": "relaxed structure and formation energy", "method": {"name": "r²SCAN", "program": "our DFT code", "known_error": "On compounds of trivalent lanthanides with 4f in the core in our tests, it missed measured volumes by 1.5% and five formation enthalpies by 0.1 eV per atom on average. Its competing phases and elements may have used one too. Put on one zero, their energies agreed within 0.13 meV per atom in nine of ten, but about one magnetic run in fifty ended in another state."}, "notes": ["A learned potential took the relaxation's first steps, and DFT finished it. No distortion of lower symmetry was looked for, except any that an order of spins or orbitals brings, so the crystal may be unstable against one.", "The hull is built from a list of measured and predicted phases of these elements, in the same method. Most of those were relaxed by a learned potential and then loosely by DFT, which in a few left the potential's cell as it was.", "A label such as O1 counts that element's sites, in the structure's order.", "Our list of phases has no other structure of this formula, so none was compared.", "Nd is calculated as trivalent, with its 4f electrons held in the core, so their moment and levels are left out. Its PAW file is pslibrary's, regenerated with an added f projector that was set by agreement with VASP.", "Holding 4f in the core leaves false steps in formation energy from one lanthanide to the next. In our tests against measurement, and relative to La₂O₃, the sesquioxides in plain r²SCAN are bound too weakly by 0.4 eV for each Pr, 0.25 for Nd and 0.1 for Sm, and too strongly by up to 0.1 for Tb to Er and 0.2 for Tm. Gd's and Lu's, with 4f in the valence, are 0.15 and 0.2 too weak on that scale. The steps are smaller in alloys. The energy above the hull mostly cancels these steps. A frozen 4f shell overstates the lanthanides' contraction. In our r²SCAN tests against measured cells, insulators' volumes were typically 2% too large with Pr or Nd and 1 to 2% too small with Dy to Tm, against 0.5% too large with Y, La or Lu.", "The gap in r²SCAN is usually too narrow, but the 4f levels that are left out, above all Pr's and Tb's, can really lie inside a wide gap, and make the real one narrower still."], "structure": {"cell": {"a": 3.488, "b": 3.685, "c": 12.669}, "sites": [["Li", "2a", 0, 0, 0], ["Nd", "4i", 0, 0, 0.3642], ["O", "2d", 0.5, 0, 0.5], ["O", "4i", 0, 0, 0.176], ["H", "2b", 0, 0.5, 0.5]], "relaxed_in": "r²SCAN", "before_relaxation": {"source": "a calculated one from the Materials Project", "space_group": "Immm", "cell": {"a": 3.505, "b": 3.716, "c": 12.706}, "sites": [["Li", "2a", 0, 0, 0], ["Nd", "4i", 0, 0, 0.364], ["O", "2d", 0.5, 0, 0.5], ["O", "4i", 0, 0, 0.1765], ["H", "2b", 0, 0.5, 0.5]]}}, "values": {"formation_energy_eV_per_atom": -2.74, "energy_above_hull_meV_per_atom": 0, "band_gap_eV": 2.34, "gap_is_direct": false, "least_direct_gap_eV": 3.36, "density_g_per_cm3": 7.02, "volume_Å3_per_atom": 11.63, "magnetic_order_without_4f_moments": "none", "dimensions_of_bonding": 3, "is_polar": false, "nearest_neighbours_Å": {"Li–H": 1.74, "Li–O": 1.84, "Nd–O": 2.38}, "neighbours": {"Li": "2 H at 1.74 Å and 4 O (2 at 1.84 and 2 at 2.23 Å, the nearest two 180° apart) [LiH₂O₄ octahedron, uneven bonds]", "Nd": "7 O (1 at 2.38, 2 at 2.45 and 4 at 2.59 Å) and 2 H at 2.52 Å", "O1": "2 Li at 1.84 Å (180° apart) and 4 Nd at 2.45 Å", "O2": "1 Li at 2.23 Å and 5 Nd (1 at 2.38 and 4 at 2.59 Å)", "H": "2 Li at 1.74 Å (180° apart) and 4 Nd at 2.52 Å"}, "shortest_distances_of_other_pairs_Å": {"Li–Nd": 3.07, "Nd–Nd": 3.44, "Li–Li": 3.49}, "lowest_mixture_of_other_formulas": [{"formula": "LiNdO2", "space_group": "P2_1/c", "share_of_atoms": 0.571, "formation_energy_eV_per_atom": -3.013, "structure_is_from": "the Materials Project"}, {"formula": "NdHO", "space_group": "P-62m", "share_of_atoms": 0.429, "formation_energy_eV_per_atom": -2.367, "structure_is_from": "our own calculations"}], "energy_above_that_mixture_meV_per_atom": -4}, "notes_on_the_results": {"notes": ["Through its 4 O and 2 H, Li shares faces with 8 Nd, and corners with 4 Li (Li–H/O–Li 180°) and 2 Nd. Through its 7 O and 2 H, Nd shares faces with 4 Li and 5 Nd, edges with 4 Nd, and corners with 1 Li and 8 Nd.", "The formation energy is relative to bcc Li, double hcp Nd, O₂ molecules and H₂ molecules.", "The relaxed crystal is itself among the listed phases, one from the Materials Project, and the Materials Project or the COD lists a sample in its space group.", "No moments survive from a start with parallel spins.", "The band gap is indirect, from the zone-boundary point k = (0, 0.5, 0.5) to a point near k = (0, 0, 0.5). The least direct gap lies at a point near k = (0, 0, 0.72). Here k is in the reciprocal axes of the conventional cell."]}, "run_times": {"relaxation_and_ground_state": ["Our DFT code, r²SCAN single point, 2 runs (7 atoms): 7 s (144 k-points, spin-polarised) and 8 s (480 k-points) on 4 vCPUs (AMD EPYC).", "Our DFT code, r²SCAN relaxation (7 atoms, 144 k-points, 6 steps): 7 s on 4 vCPUs (AMD EPYC).", "Our DFT code, r²SCAN single point with band energies, 4 runs (7 atoms, 144 k-points): from 6 s (bands at 23 k-points) to 8 s (bands at 145 k-points) on 4 vCPUs (AMD EPYC), summing to 26 s.", "Together these used 3.2 vCPU-minutes."]}}